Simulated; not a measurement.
{"series": "A molecule breaks one of a surface atom's bonds (the etchant: HF; the proton's relay: a group of the surface; the surface: β-Si₃N₄(0001) with 6.0 NH₂ and 6.0 NH per nm²; the site: 1; the bond: to *N (a back bond); the atom's bonds to the solid: 3)", "what_changes": "the atom's end groups", "about": "These values are gathered from the members' own records, and the series may have further members that aren't given here. A pair of members is compared in the methods that have both. The methods disagree on it if two put it in opposite orders, each by more than any stated margin, and it's otherwise too close to tell if one is within that margin. Signs are counted likewise. A percentage is null where the mean size is within the margin. Agreement between methods doesn't show that they're right.", "quantities": [{"quantity": "the barrier from the lowest earlier minimum on the surface to the saddle, in eV", "methods_and_checks": ["Plane-wave PAW DFT on slabs in the DFT code, with no zero-point terms. A learned potential proposed the structures, r²SCAN+rVV10 converged them, and any other method is a single point on those. Where 17 saddles from the same search were set against experiments, mostly for small molecules on silicon and metals, r²SCAN+rVV10's energy from the gas was off by 0.38 eV on average (70% of their mean size), and too low in 16. Against seven measured activation energies of eliminations from silanes, halodisilanes and germanes in the gas, r²SCAN+rVV10 with zero-point terms was off by 0.18 eV on average (8%), and missed our mark on the changes between like reactions (0.28 eV off, or about 100% of their mean size). On those molecules ωB97M-V (7%) and CCSD(T) (5%) met our marks. The highest step of one atom's removal didn't predict the measured activation energies of eight whole etches of Si and SiO₂, and missed our mark. Three of those, all by halogens or their atoms, had a stage for which no path to a stable product was found, and the other five were off by 0.8 eV on average (about 80%). RPBE has no dispersion term, so can put a state that dispersion binds, as it does a large adsorbed molecule, far too high. The methods' agreement is therefore also counted without it. A value “on a cluster” is a hybrid's on the slab, corrected to the named method on a cluster that is cut from it, and so isn't independent of that hybrid's."], "members": [{"member": "(NH₂)", "note": "Its own record lists a doubt.", "r²SCAN+rVV10": 1.96, "CCSD(T) on a cluster": 2.05, "HSE06-D3(BJ)": 2.09, "rev-vdW-DF2": 1.9, "RPBE": 2.07, "ωB97M-V": 1.97}, {"member": "F", "note": "Its own record lists a doubt.", "r²SCAN+rVV10": 2.19, "CCSD(T) on a cluster": 2.35, "HSE06-D3(BJ)": 2.31, "rev-vdW-DF2": 2.14, "RPBE": 2.25, "ωB97M-V": 2.27}], "agreement": {"margin": 0.03, "all methods but CCSD(T) on a cluster and RPBE": {"on_each_member's_sign": {"agree": 2, "disagree": 0}, "on_each_pair's_order": {"agree": 1, "disagree": 0}}, "all methods": {"on_each_member's_sign": {"agree": 2, "disagree": 0}, "on_each_pair's_order": {"agree": 1, "disagree": 0}}, "HSE06-D3(BJ) against r²SCAN+rVV10": {"on_each_member's_sign": {"agree": 2, "disagree": 0}, "on_each_pair's_order": {"agree": 1, "disagree": 0}, "mean_difference": 0.125, "mean_absolute_difference_as_percent_of_the_mean_size": 6.0, "mean_absolute_difference_in_changes_between_members_as_percent_of_their_mean_size": 4.3}, "rev-vdW-DF2 against r²SCAN+rVV10": {"on_each_member's_sign": {"agree": 2, "disagree": 0}, "on_each_pair's_order": {"agree": 1, "disagree": 0}, "mean_difference": -0.055, "mean_absolute_difference_as_percent_of_the_mean_size": 2.7, "mean_absolute_difference_in_changes_between_members_as_percent_of_their_mean_size": 4.3}, "ωB97M-V against r²SCAN+rVV10": {"on_each_member's_sign": {"agree": 2, "disagree": 0}, "on_each_pair's_order": {"agree": 1, "disagree": 0}, "mean_difference": 0.045, "mean_absolute_difference_as_percent_of_the_mean_size": 2.2, "mean_absolute_difference_in_changes_between_members_as_percent_of_their_mean_size": 30.4}, "CCSD(T) on a cluster against r²SCAN+rVV10": {"on_each_member's_sign": {"agree": 2, "disagree": 0}, "on_each_pair's_order": {"agree": 1, "disagree": 0}, "mean_difference": 0.125, "mean_absolute_difference_as_percent_of_the_mean_size": 6.0, "mean_absolute_difference_in_changes_between_members_as_percent_of_their_mean_size": 30.4}, "RPBE against r²SCAN+rVV10": {"on_each_member's_sign": {"agree": 2, "disagree": 0}, "on_each_pair's_order": {"agree": 1, "disagree": 0}, "mean_difference": 0.085, "mean_absolute_difference_as_percent_of_the_mean_size": 4.1, "mean_absolute_difference_in_changes_between_members_as_percent_of_their_mean_size": 21.7}}}, {"quantity": "the largest rise on the whole way from the reactants to the products, any desorption included, in eV", "methods_and_checks": ["Plane-wave PAW DFT on slabs in the DFT code, with no zero-point terms. A learned potential proposed the structures, r²SCAN+rVV10 converged them, and any other method is a single point on those. Where 17 saddles from the same search were set against experiments, mostly for small molecules on silicon and metals, r²SCAN+rVV10's energy from the gas was off by 0.38 eV on average (70% of their mean size), and too low in 16. Against seven measured activation energies of eliminations from silanes, halodisilanes and germanes in the gas, r²SCAN+rVV10 with zero-point terms was off by 0.18 eV on average (8%), and missed our mark on the changes between like reactions (0.28 eV off, or about 100% of their mean size). On those molecules ωB97M-V (7%) and CCSD(T) (5%) met our marks. The highest step of one atom's removal didn't predict the measured activation energies of eight whole etches of Si and SiO₂, and missed our mark. Three of those, all by halogens or their atoms, had a stage for which no path to a stable product was found, and the other five were off by 0.8 eV on average (about 80%). RPBE has no dispersion term, so can put a state that dispersion binds, as it does a large adsorbed molecule, far too high. The methods' agreement is therefore also counted without it. A value “on a cluster” is a hybrid's on the slab, corrected to the named method on a cluster that is cut from it, and so isn't independent of that hybrid's."], "members": [{"member": "(NH₂)", "note": "Its own record lists a doubt.", "r²SCAN+rVV10": 1.96, "CCSD(T) on a cluster": 2.05, "HSE06-D3(BJ)": 2.09, "rev-vdW-DF2": 1.9, "RPBE": 2.07, "ωB97M-V": 1.97}, {"member": "F", "note": "Its own record lists a doubt.", "r²SCAN+rVV10": 2.19, "CCSD(T) on a cluster": 2.35, "HSE06-D3(BJ)": 2.31, "rev-vdW-DF2": 2.14, "RPBE": 2.25, "ωB97M-V": 2.27}], "agreement": {"margin": 0.03, "all methods but CCSD(T) on a cluster and RPBE": {"on_each_member's_sign": {"agree": 2, "disagree": 0}, "on_each_pair's_order": {"agree": 1, "disagree": 0}}, "all methods": {"on_each_member's_sign": {"agree": 2, "disagree": 0}, "on_each_pair's_order": {"agree": 1, "disagree": 0}}, "HSE06-D3(BJ) against r²SCAN+rVV10": {"on_each_member's_sign": {"agree": 2, "disagree": 0}, "on_each_pair's_order": {"agree": 1, "disagree": 0}, "mean_difference": 0.125, "mean_absolute_difference_as_percent_of_the_mean_size": 6.0, "mean_absolute_difference_in_changes_between_members_as_percent_of_their_mean_size": 4.3}, "rev-vdW-DF2 against r²SCAN+rVV10": {"on_each_member's_sign": {"agree": 2, "disagree": 0}, "on_each_pair's_order": {"agree": 1, "disagree": 0}, "mean_difference": -0.055, "mean_absolute_difference_as_percent_of_the_mean_size": 2.7, "mean_absolute_difference_in_changes_between_members_as_percent_of_their_mean_size": 4.3}, "ωB97M-V against r²SCAN+rVV10": {"on_each_member's_sign": {"agree": 2, "disagree": 0}, "on_each_pair's_order": {"agree": 1, "disagree": 0}, "mean_difference": 0.045, "mean_absolute_difference_as_percent_of_the_mean_size": 2.2, "mean_absolute_difference_in_changes_between_members_as_percent_of_their_mean_size": 30.4}, "CCSD(T) on a cluster against r²SCAN+rVV10": {"on_each_member's_sign": {"agree": 2, "disagree": 0}, "on_each_pair's_order": {"agree": 1, "disagree": 0}, "mean_difference": 0.125, "mean_absolute_difference_as_percent_of_the_mean_size": 6.0, "mean_absolute_difference_in_changes_between_members_as_percent_of_their_mean_size": 30.4}, "RPBE against r²SCAN+rVV10": {"on_each_member's_sign": {"agree": 2, "disagree": 0}, "on_each_pair's_order": {"agree": 1, "disagree": 0}, "mean_difference": 0.085, "mean_absolute_difference_as_percent_of_the_mean_size": 4.1, "mean_absolute_difference_in_changes_between_members_as_percent_of_their_mean_size": 21.7}}}, {"quantity": "the saddle's energy from the gas, in eV", "methods_and_checks": ["Plane-wave PAW DFT on slabs in the DFT code, with no zero-point terms. A learned potential proposed the structures, r²SCAN+rVV10 converged them, and any other method is a single point on those. Where 17 saddles from the same search were set against experiments, mostly for small molecules on silicon and metals, r²SCAN+rVV10's energy from the gas was off by 0.38 eV on average (70% of their mean size), and too low in 16. Against seven measured activation energies of eliminations from silanes, halodisilanes and germanes in the gas, r²SCAN+rVV10 with zero-point terms was off by 0.18 eV on average (8%), and missed our mark on the changes between like reactions (0.28 eV off, or about 100% of their mean size). On those molecules ωB97M-V (7%) and CCSD(T) (5%) met our marks. The highest step of one atom's removal didn't predict the measured activation energies of eight whole etches of Si and SiO₂, and missed our mark. Three of those, all by halogens or their atoms, had a stage for which no path to a stable product was found, and the other five were off by 0.8 eV on average (about 80%). RPBE has no dispersion term, so can put a state that dispersion binds, as it does a large adsorbed molecule, far too high. The methods' agreement is therefore also counted without it. A value “on a cluster” is a hybrid's on the slab, corrected to the named method on a cluster that is cut from it, and so isn't independent of that hybrid's."], "members": [{"member": "(NH₂)", "note": "Its own record lists a doubt.", "r²SCAN+rVV10": 1.19, "CCSD(T) on a cluster": 1.47, "HSE06-D3(BJ)": 1.38, "rev-vdW-DF2": 1.19, "RPBE": 1.63, "ωB97M-V": 1.35}, {"member": "F", "note": "Its own record lists a doubt.", "r²SCAN+rVV10": 1.37, "CCSD(T) on a cluster": 1.72, "HSE06-D3(BJ)": 1.59, "rev-vdW-DF2": 1.4, "RPBE": 1.85, "ωB97M-V": 1.61}], "agreement": {"margin": 0.03, "all methods but CCSD(T) on a cluster and RPBE": {"on_each_member's_sign": {"agree": 2, "disagree": 0}, "on_each_pair's_order": {"agree": 1, "disagree": 0}}, "all methods": {"on_each_member's_sign": {"agree": 2, "disagree": 0}, "on_each_pair's_order": {"agree": 1, "disagree": 0}}, "HSE06-D3(BJ) against r²SCAN+rVV10": {"on_each_member's_sign": {"agree": 2, "disagree": 0}, "on_each_pair's_order": {"agree": 1, "disagree": 0}, "mean_difference": 0.205, "mean_absolute_difference_as_percent_of_the_mean_size": 16.0, "mean_absolute_difference_in_changes_between_members_as_percent_of_their_mean_size": 16.7}, "rev-vdW-DF2 against r²SCAN+rVV10": {"on_each_member's_sign": {"agree": 2, "disagree": 0}, "on_each_pair's_order": {"agree": 1, "disagree": 0}, "mean_difference": 0.015, "mean_absolute_difference_as_percent_of_the_mean_size": 1.2, "mean_absolute_difference_in_changes_between_members_as_percent_of_their_mean_size": 16.7}, "ωB97M-V against r²SCAN+rVV10": {"on_each_member's_sign": {"agree": 2, "disagree": 0}, "on_each_pair's_order": {"agree": 1, "disagree": 0}, "mean_difference": 0.2, "mean_absolute_difference_as_percent_of_the_mean_size": 15.6, "mean_absolute_difference_in_changes_between_members_as_percent_of_their_mean_size": 44.4}, "CCSD(T) on a cluster against r²SCAN+rVV10": {"on_each_member's_sign": {"agree": 2, "disagree": 0}, "on_each_pair's_order": {"agree": 1, "disagree": 0}, "mean_difference": 0.315, "mean_absolute_difference_as_percent_of_the_mean_size": 24.6, "mean_absolute_difference_in_changes_between_members_as_percent_of_their_mean_size": 38.9}, "RPBE against r²SCAN+rVV10": {"on_each_member's_sign": {"agree": 2, "disagree": 0}, "on_each_pair's_order": {"agree": 1, "disagree": 0}, "mean_difference": 0.46, "mean_absolute_difference_as_percent_of_the_mean_size": 35.9, "mean_absolute_difference_in_changes_between_members_as_percent_of_their_mean_size": 22.2}}}, {"quantity": "the adsorption energy, in eV", "methods_and_checks": ["Plane-wave PAW DFT on slabs in the DFT code, with no zero-point terms. A learned potential proposed the structures, r²SCAN+rVV10 converged them, and any other method is a single point on those. Where 17 saddles from the same search were set against experiments, mostly for small molecules on silicon and metals, r²SCAN+rVV10's energy from the gas was off by 0.38 eV on average (70% of their mean size), and too low in 16. Against seven measured activation energies of eliminations from silanes, halodisilanes and germanes in the gas, r²SCAN+rVV10 with zero-point terms was off by 0.18 eV on average (8%), and missed our mark on the changes between like reactions (0.28 eV off, or about 100% of their mean size). On those molecules ωB97M-V (7%) and CCSD(T) (5%) met our marks. The highest step of one atom's removal didn't predict the measured activation energies of eight whole etches of Si and SiO₂, and missed our mark. Three of those, all by halogens or their atoms, had a stage for which no path to a stable product was found, and the other five were off by 0.8 eV on average (about 80%). RPBE has no dispersion term, so can put a state that dispersion binds, as it does a large adsorbed molecule, far too high. The methods' agreement is therefore also counted without it. A value “on a cluster” is a hybrid's on the slab, corrected to the named method on a cluster that is cut from it, and so isn't independent of that hybrid's."], "members": [{"member": "(NH₂)", "note": "Its own record lists a doubt.", "r²SCAN+rVV10": -0.77, "CCSD(T) on a cluster": -0.58, "HSE06-D3(BJ)": -0.71, "rev-vdW-DF2": -0.71, "ωB97M-V": -0.62}, {"member": "F", "note": "Its own record lists a doubt.", "r²SCAN+rVV10": -0.82, "CCSD(T) on a cluster": -0.63, "HSE06-D3(BJ)": -0.71, "rev-vdW-DF2": -0.74, "RPBE": -0.4, "ωB97M-V": -0.66}]}, {"quantity": "the reaction energy, in eV", "methods_and_checks": ["Plane-wave PAW DFT on slabs in the DFT code, with no zero-point terms. A learned potential proposed the structures, r²SCAN+rVV10 converged them, and any other method is a single point on those. Where 17 saddles from the same search were set against experiments, mostly for small molecules on silicon and metals, r²SCAN+rVV10's energy from the gas was off by 0.38 eV on average (70% of their mean size), and too low in 16. Against seven measured activation energies of eliminations from silanes, halodisilanes and germanes in the gas, r²SCAN+rVV10 with zero-point terms was off by 0.18 eV on average (8%), and missed our mark on the changes between like reactions (0.28 eV off, or about 100% of their mean size). On those molecules ωB97M-V (7%) and CCSD(T) (5%) met our marks. The highest step of one atom's removal didn't predict the measured activation energies of eight whole etches of Si and SiO₂, and missed our mark. Three of those, all by halogens or their atoms, had a stage for which no path to a stable product was found, and the other five were off by 0.8 eV on average (about 80%). RPBE has no dispersion term, so can put a state that dispersion binds, as it does a large adsorbed molecule, far too high. The methods' agreement is therefore also counted without it. A value “on a cluster” is a hybrid's on the slab, corrected to the named method on a cluster that is cut from it, and so isn't independent of that hybrid's."], "members": [{"member": "(NH₂)", "note": "Its own record lists a doubt. It's to the lowest product found. The path's own is -0.28 eV in r²SCAN+rVV10.", "r²SCAN+rVV10": -0.41, "CCSD(T) on a cluster": -0.23, "HSE06-D3(BJ)": -0.21, "rev-vdW-DF2": -0.27, "RPBE": 0.04, "ωB97M-V": -0.28}, {"member": "F", "note": "Its own record lists a doubt. It's to the lowest product found, which is at another bond or site than the path. The path's own is +0.01 eV in r²SCAN+rVV10.", "r²SCAN+rVV10": -0.34, "CCSD(T) on a cluster": -0.21, "HSE06-D3(BJ)": -0.13, "rev-vdW-DF2": -0.18, "RPBE": 0.13, "ωB97M-V": -0.24}], "agreement": {"margin": 0.03, "all methods but CCSD(T) on a cluster and RPBE": {"on_each_member's_sign": {"agree": 2, "disagree": 0}, "on_each_pair's_order": {"agree": 1, "disagree": 0}}, "all methods": {"on_each_member's_sign": {"agree": 0, "disagree": 2}, "on_each_pair's_order": {"agree": 0, "disagree": 0, "too_close_to_tell": 1}}, "HSE06-D3(BJ) against r²SCAN+rVV10": {"on_each_member's_sign": {"agree": 2, "disagree": 0}, "on_each_pair's_order": {"agree": 1, "disagree": 0}, "mean_difference": 0.205, "mean_absolute_difference_as_percent_of_the_mean_size": 54.7, "mean_absolute_difference_in_changes_between_members_as_percent_of_their_mean_size": 14.3}, "rev-vdW-DF2 against r²SCAN+rVV10": {"on_each_member's_sign": {"agree": 2, "disagree": 0}, "on_each_pair's_order": {"agree": 1, "disagree": 0}, "mean_difference": 0.15, "mean_absolute_difference_as_percent_of_the_mean_size": 40.0, "mean_absolute_difference_in_changes_between_members_as_percent_of_their_mean_size": 28.6}, "ωB97M-V against r²SCAN+rVV10": {"on_each_member's_sign": {"agree": 2, "disagree": 0}, "on_each_pair's_order": {"agree": 1, "disagree": 0}, "mean_difference": 0.115, "mean_absolute_difference_as_percent_of_the_mean_size": 30.7, "mean_absolute_difference_in_changes_between_members_as_percent_of_their_mean_size": 42.9}, "CCSD(T) on a cluster against r²SCAN+rVV10": {"on_each_member's_sign": {"agree": 2, "disagree": 0}, "on_each_pair's_order": {"agree": 0, "disagree": 0, "too_close_to_tell": 1}, "mean_difference": 0.155, "mean_absolute_difference_as_percent_of_the_mean_size": 41.3, "mean_absolute_difference_in_changes_between_members_as_percent_of_their_mean_size": 71.4}, "RPBE against r²SCAN+rVV10": {"on_each_member's_sign": {"agree": 0, "disagree": 2}, "on_each_pair's_order": {"agree": 1, "disagree": 0}, "mean_difference": 0.46, "mean_absolute_difference_as_percent_of_the_mean_size": 122.7, "mean_absolute_difference_in_changes_between_members_as_percent_of_their_mean_size": 28.6}}}]}